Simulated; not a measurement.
{"formula": "ZnS2", "space_group": "Pa-3", "property": "Seebeck coefficient against doping and temperature", "of": {"carriers": "electrons"}, "method": {"name": "Boltzmann equation at a constant relaxation time, on HSE06's bands with spin–orbit coupling, as our own script fitted them to its levels and r²SCAN's", "program": "The DFT code and BoltzTraP2 26.3.1", "known_error": "In our only tests with gaps over 1 eV in r²SCAN, on three oxides and TiCoSb, whose gaps reach 2.2 eV, it fell short of all 14 measured coefficients, typically by a third."}, "notes": ["BoltzTraP2 interpolated the bands from 246 k-points that symmetry leaves distinct, and misses further points near the edges by about 4 meV.", "Each mass is that of one parabolic band with as many electrons and the same conductivity or Seebeck coefficient.", "While one sign of carrier conducts, the coefficient depends on how the relaxation time changes with energy, and not on its length. The second set of values has scattering in proportion to the density of states, which in doped crystals missed measurements by more, nearly always falling short, and sometimes had the wrong sign.", "The highest power factor is sought among the dopings of 10¹⁷ to 10²¹ per cm³ that give the coefficient the carriers' own sign, and leave the Fermi level within 0.5 eV of the gap.", "Doping only moves the Fermi level in the static crystal's bands, which is crude at 10²¹ per cm³. Phonon drag and polarons are left out, and whether the crystal can be so doped or so heated isn't calculated.", "The remaining notes are on the crystal's structure and ground state.", "The gap in r²SCAN is typically 20 to 30% too narrow, by our tests."], "structure": {"cell": {"a": 5.949}, "sites": [["Zn", "4a", 0, 0, 0], ["S", "8c", 0.3994, 0.3994, 0.3994]], "relaxed_in": "r²SCAN", "starting_structure": "a calculated one from the Materials Project"}, "values": {"net_doping_per_cm3": [1e+18, 1e+19, 1e+20, 1e+21], "seebeck_coefficient_microvolt_per_K": {"300 K": [-586, -388, -200, -66], "600 K": [-680, -482, -288, -118], "900 K": [-735, -536, -340, -157]}, "seebeck_coefficient_with_scattering_by_density_of_states_microvolt_per_K": {"300 K": [-531, -334, -151, -30], "600 K": [-620, -422, -228, -62], "900 K": [-671, -473, -276, -95]}, "conductivity_over_relaxation_time_1e18_per_ohm_m_s": {"300 K": [0.054, 0.54, 5.3, 47], "600 K": [0.049, 0.49, 4.9, 43], "900 K": [0.043, 0.43, 4.2, 38]}, "fermi_level_above_the_conduction_band_bottom_eV": {"300 K": [-0.11, -0.05, 0.02, 0.16], "600 K": [-0.28, -0.16, -0.03, 0.14], "900 K": [-0.48, -0.3, -0.11, 0.1]}, "conductivity_mass_in_electron_masses": {"300 K": [0.52, 0.52, 0.53, 0.6], "600 K": [0.57, 0.57, 0.58, 0.66], "900 K": [0.66, 0.66, 0.67, 0.75]}, "seebeck_mass_in_electron_masses": {"300 K": [2.0, 2.0, 2.1, 2.2], "600 K": [2.1, 2.1, 2.1, 2.2], "900 K": [2.2, 2.2, 2.2, 2.2]}, "highest_power_factor_over_relaxation_time_1e10_W_per_m_K2_s": {"300 K": 24, "600 K": 62, "900 K": 92}, "doping_at_that_power_factor_per_cm3": {"300 K": 3e+20, "600 K": 6e+20, "900 K": 9e+20}, "seebeck_coefficient_at_that_power_factor_microvolt_per_K": {"300 K": -128, "600 K": -147, "900 K": -165}, "gap_of_these_bands_eV": 2.5}, "ground_state": {"method": "r²SCAN", "program": "dft", "energy_above_hull_meV_per_atom": 145, "magnetic_order": "none"}, "notes_on_the_results": {"notes": ["The bands are r²SCAN's, corrected by a fit to HSE06's own levels at 34 k-points. Near the edges the fit misses a point that is left out of it by about 5 meV, on average.", "The bands have a gap of 2.50 eV, against a gap of 1.81 eV in r²SCAN with spin–orbit coupling.", "Within 0.3 eV of their bottom, the conduction bands have minima at a point near k = (0.23, 0.23, 0.23) (8 valleys). Here k is in the reciprocal axes of the conventional cell. Valleys with a barrier of under 15 meV between them count as one."]}, "run_times": {"this_property": ["r²SCAN+SOC single point with band energies, 5 runs (12 atoms, 54 k-points): from 6 s (bands at 8 k-points) to 32 s (bands at 128 k-points) on 16 vCPUs (AMD EPYC), summing to 80 s.", "r²SCAN+SOC single point with band energies (12 atoms, 54 k-points, bands at 4 k-points): 11 s on 4 vCPUs (AMD EPYC).", "Gaussian-process model of a hybrid's correction to the bands, 3 runs: 1 to 2 s each on 4 vCPUs (AMD EPYC), summing to 5 s.", "HSE06+SOC single point with band energies, 2 runs (12 atoms, 3×3×3 k-mesh, light settings): 60 s (bands at 12 k-points) and 98 s (bands at 18 k-points) on 16 vCPUs (AMD EPYC).", "BoltzTraP2, band interpolation and Boltzmann transport (12 atoms, 10 bands, 246 irreducible k-points): 4 s on 4 vCPUs (AMD EPYC).", "BoltzTraP2, band interpolation and search for valleys (12 atoms, 10 bands, 246 irreducible k-points): 2 s on 4 vCPUs (AMD EPYC).", "Together these used 65 vCPU-minutes."]}}